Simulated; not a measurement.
{"series": "Gases in fluorosilicate glass (SiOF) with 7% F", "what_changes": "the gas", "about": "These values are gathered from the members' own records, and the series may have further members that aren't given here. A pair of members is compared in the methods that have both. The methods disagree on it if two put it in opposite orders, each by more than any stated margin, and it's otherwise too close to tell if one is within that margin. Signs are counted likewise. A percentage is null where the mean size is within the margin. Agreement between methods doesn't show that they're right.", "quantities": [{"quantity": "the energy of solution at the lowest site, above the free gas, in eV", "methods_and_checks": ["Plane-wave PAW DFT in VASP 6.6.1, at Γ, as medians over up to five periodic amorphous cells of about 100 to 150 atoms, each with one whole, neutral molecule or atom of the gas. The cells were quenched by a learned potential, or built by bond switching with an assumed chemistry, and then relaxed by DFT. A learned potential proposed the sites and paths, with N₂ standing in for O₂ and NO, and r²SCAN+rVV10 converged those that decide. The other methods are single points at its structures, and r²SCAN alone lacks long-range dispersion. There is no zero-point or thermal term. Only the whole gas is followed. One that reacts with a film may be held more tightly, or pass through in another form, which these values leave out. r²SCAN+rVV10's medians, with zero-point energy, were compared with measurements by marks that were set beforehand. For He, Ne, H₂, O₂, Ar and N₂ in plain, melt-quenched amorphous SiO₂ they're 0.07 eV from silica glass's heats of solution on average, and five bind too strongly. That passes the mark of 0.1 eV, but is 64% of their mean size, so it shows little more than that they're small. SiO₂ of ordinary density that was built by bond switching does the same. No other member was checked."], "members": [{"member": "He", "note": "In 5 of 5 cells, r²SCAN+rVV10 gives -0.05, -0.04, -0.04, -0.04 and -0.04.", "rev-vdW-DF2": -0.06, "r²SCAN": -0.01}, {"member": "Ne", "note": "In 5 of 5 cells, r²SCAN+rVV10 gives -0.16, -0.15, -0.15, -0.15 and -0.15.", "PBE0-D3(BJ)": -0.08, "r²SCAN": -0.06}, {"member": "Ar", "note": "In 5 of 5 cells, r²SCAN+rVV10 gives -0.29, -0.26, -0.26, -0.26 and -0.24.", "r²SCAN+rVV10": -0.26, "rev-vdW-DF2": -0.23, "PBE0-D3(BJ)": -0.23, "r²SCAN": -0.08}, {"member": "Kr", "note": "In 5 of 5 cells, r²SCAN+rVV10 gives -0.32, -0.28, -0.28, -0.31 and -0.27.", "rev-vdW-DF2": -0.27, "r²SCAN": -0.06}, {"member": "Xe", "note": "In 5 of 5 cells, r²SCAN+rVV10 gives -0.30, -0.24, -0.28, -0.34 and -0.37.", "rev-vdW-DF2": -0.23, "PBE0-D3(BJ)": -0.29, "r²SCAN": 0.06}, {"member": "H₂", "note": "In 5 of 5 cells, r²SCAN+rVV10 gives -0.13, -0.12, -0.13, -0.12 and -0.12.", "r²SCAN+rVV10": -0.12, "rev-vdW-DF2": -0.13, "PBE0-D3(BJ)": -0.14}, {"member": "HF", "note": "In 5 of 5 cells, r²SCAN+rVV10 gives -0.51, -0.48, -0.54, -0.49 and -0.48.", "rev-vdW-DF2": -0.37, "PBE0-D3(BJ)": -0.36, "r²SCAN": -0.34}, {"member": "H₂O", "note": "In 5 of 5 cells, r²SCAN+rVV10 gives -0.57, -0.51, -0.57, -0.54 and -0.56.", "PBE0-D3(BJ)": -0.43, "r²SCAN": -0.37}, {"member": "NH₃", "note": "In 5 of 5 cells, r²SCAN+rVV10 gives -0.55, -0.47, -0.61, -0.63 and -0.67.", "r²SCAN+rVV10": -0.61, "rev-vdW-DF2": -0.53}, {"member": "N₂", "note": "In 5 of 5 cells, r²SCAN+rVV10 gives -0.30, -0.26, -0.29, -0.28 and -0.27.", "PBE0-D3(BJ)": -0.26, "r²SCAN": -0.08}, {"member": "NO", "note": "In 5 of 5 cells, r²SCAN+rVV10 gives -0.27, -0.33, -0.34, -0.31 and -0.34.", "PBE0-D3(BJ)": -0.26, "r²SCAN": -0.12}, {"member": "O₂", "note": "In 5 of 5 cells, r²SCAN+rVV10 gives -0.32, -0.31, -0.31, -0.27 and -0.29.", "r²SCAN+rVV10": -0.31, "PBE0-D3(BJ)": -0.21}, {"member": "HCl", "note": "In 5 of 5 cells, r²SCAN+rVV10 gives -0.48, -0.42, -0.41, -0.44 and -0.41.", "r²SCAN": -0.17}, {"member": "Cl₂", "note": "In 5 of 5 cells, r²SCAN+rVV10 gives -0.46, -0.49, -0.53, -0.50 and -0.54.", "r²SCAN+rVV10": -0.5, "rev-vdW-DF2": -0.44, "PBE0-D3(BJ)": -0.43, "r²SCAN": -0.11}]}, {"quantity": "the barrier to permeation, which is the highest energy on the lowest endless path minus the free gas's, in eV", "methods_and_checks": ["Plane-wave PAW DFT in VASP 6.6.1, at Γ, as medians over up to five periodic amorphous cells of about 100 to 150 atoms, each with one whole, neutral molecule or atom of the gas. The cells were quenched by a learned potential, or built by bond switching with an assumed chemistry, and then relaxed by DFT. A learned potential proposed the sites and paths, with N₂ standing in for O₂ and NO, and r²SCAN+rVV10 converged those that decide. The other methods are single points at its structures, and r²SCAN alone lacks long-range dispersion. There is no zero-point or thermal term. Only the whole gas is followed. One that reacts with a film may be held more tightly, or pass through in another form, which these values leave out. r²SCAN+rVV10's medians, with zero-point energy, were compared with measurements by marks that were set beforehand. Plain, melt-quenched amorphous SiO₂ passes, against silica glass. For He, Ne, H₂, O₂, Ar and N₂ the barriers to diffusion are off by 0.11 eV (14%) on average, and the permeabilities, at 200 to 1,000 °C, by a factor of 5. With Kr too, the permeabilities' activation energies are off by 0.16 eV (19%). Ar's barriers are too high, and O₂'s and N₂'s too low. SiO₂ of ordinary density that was built by bond switching is too open: its permeabilities are about 30 times too high, and their activation energies just miss their mark of 25%. A looser set of four barriers to diffusion, whose real films may differ from these cells, is off by 44%, and misses its mark of 35%. He's in amorphous ZrSiO₄ is within 1%, and water's is too low by under 10% in SiO₂ and by about a quarter in porous SiCOH, but H₂'s in hydrogenated carbon is six times too high. Against membranes that probably have pores or defects, with no mark, the activation energies of He and H₂ in SiC:H are six to eight times too high, and in the most methylated SiCOH, He's is about 20% too high and CO₂'s a third of the measured one. So a deposited film may pass a gas far more easily than these cells do. No other member was checked."], "members": [{"member": "He", "note": "In 5 of 5 cells, r²SCAN+rVV10 gives 0.17, 0.14, 0.27, 0.07 and 0.03.", "r²SCAN+rVV10": 0.14, "rev-vdW-DF2": 0.16, "PBE0-D3(BJ)": 0.16}, {"member": "Ne", "note": "In 5 of 5 cells, r²SCAN+rVV10 gives 0.19, 0.16, 0.33, 0.05 and -0.03.", "r²SCAN+rVV10": 0.16, "rev-vdW-DF2": 0.27, "r²SCAN": 0.26}, {"member": "Ar", "note": "In 5 of 5 cells, r²SCAN+rVV10 gives 0.80, 0.64, 0.94, 0.45 and 0.28.", "rev-vdW-DF2": 0.74}, {"member": "Kr", "r²SCAN": 1.22}, {"member": "Xe", "r²SCAN+rVV10": 1.42, "rev-vdW-DF2": 1.49, "PBE0-D3(BJ)": 1.47, "r²SCAN": 1.82}, {"member": "H₂", "note": "In 5 of 5 cells, r²SCAN+rVV10 gives 0.23, 0.19, 0.38, 0.11 and 0.02."}, {"member": "HF", "note": "In 5 of 5 cells, r²SCAN+rVV10 gives -0.05, -0.14, 0.03, -0.26 and -0.24. Doubts: a lower path may have been missed.", "r²SCAN+rVV10": -0.14, "rev-vdW-DF2": -0.01, "PBE0-D3(BJ)": 0.0, "r²SCAN": 0.01}, {"member": "H₂O", "note": "In 5 of 5 cells, r²SCAN+rVV10 gives 0.00, -0.09, 0.10, -0.15 and -0.19. Doubts: a cell's value may be too low.", "PBE0-D3(BJ)": 0.06, "r²SCAN": 0.11}, {"member": "NH₃", "note": "In 5 of 5 cells, r²SCAN+rVV10 gives 0.19, 0.22, 0.45, 0.09 and -0.04. Doubts: a lower path may have been missed.", "rev-vdW-DF2": 0.21, "r²SCAN": 0.43}, {"member": "N₂", "note": "In 5 of 5 cells, r²SCAN+rVV10 gives 0.66, 0.52, 0.91, 0.28 and 0.15.", "rev-vdW-DF2": 0.62, "PBE0-D3(BJ)": 0.62}, {"member": "NO", "note": "In 5 of 5 cells, r²SCAN+rVV10 gives 0.38, 0.30, 0.59, 0.12 and -0.01. Doubts: a lower path may have been missed."}, {"member": "O₂", "note": "In 5 of 5 cells, r²SCAN+rVV10 gives 0.35, 0.28, 0.68, 0.09 and -0.02."}, {"member": "HCl", "note": "In 5 of 5 cells, r²SCAN+rVV10 gives 0.82, 0.59, 1.00, 0.42 and 0.25."}, {"member": "Cl₂", "PBE0-D3(BJ)": 1.03, "r²SCAN": 1.38}]}, {"quantity": "the barrier to diffusion, which is the highest energy on the lowest endless path minus the lowest site's, in eV", "methods_and_checks": ["Plane-wave PAW DFT in VASP 6.6.1, at Γ, as medians over up to five periodic amorphous cells of about 100 to 150 atoms, each with one whole, neutral molecule or atom of the gas. The cells were quenched by a learned potential, or built by bond switching with an assumed chemistry, and then relaxed by DFT. A learned potential proposed the sites and paths, with N₂ standing in for O₂ and NO, and r²SCAN+rVV10 converged those that decide. The other methods are single points at its structures, and r²SCAN alone lacks long-range dispersion. There is no zero-point or thermal term. Only the whole gas is followed. One that reacts with a film may be held more tightly, or pass through in another form, which these values leave out. r²SCAN+rVV10's medians, with zero-point energy, were compared with measurements by marks that were set beforehand. Plain, melt-quenched amorphous SiO₂ passes, against silica glass. For He, Ne, H₂, O₂, Ar and N₂ the barriers to diffusion are off by 0.11 eV (14%) on average, and the permeabilities, at 200 to 1,000 °C, by a factor of 5. With Kr too, the permeabilities' activation energies are off by 0.16 eV (19%). Ar's barriers are too high, and O₂'s and N₂'s too low. SiO₂ of ordinary density that was built by bond switching is too open: its permeabilities are about 30 times too high, and their activation energies just miss their mark of 25%. A looser set of four barriers to diffusion, whose real films may differ from these cells, is off by 44%, and misses its mark of 35%. He's in amorphous ZrSiO₄ is within 1%, and water's is too low by under 10% in SiO₂ and by about a quarter in porous SiCOH, but H₂'s in hydrogenated carbon is six times too high. Against membranes that probably have pores or defects, with no mark, the activation energies of He and H₂ in SiC:H are six to eight times too high, and in the most methylated SiCOH, He's is about 20% too high and CO₂'s a third of the measured one. So a deposited film may pass a gas far more easily than these cells do. No other member was checked."], "members": [{"member": "He", "note": "In 5 of 5 cells, r²SCAN+rVV10 gives 0.22, 0.19, 0.31, 0.11 and 0.07.", "PBE0-D3(BJ)": 0.21, "r²SCAN": 0.2}, {"member": "Ne", "note": "In 5 of 5 cells, r²SCAN+rVV10 gives 0.35, 0.31, 0.48, 0.20 and 0.12.", "r²SCAN+rVV10": 0.31, "rev-vdW-DF2": 0.37}, {"member": "Ar", "rev-vdW-DF2": 0.96}, {"member": "Kr", "PBE0-D3(BJ)": 1.26}, {"member": "Xe", "r²SCAN+rVV10": 1.66, "rev-vdW-DF2": 1.68, "PBE0-D3(BJ)": 1.69, "r²SCAN": 1.7}, {"member": "H₂", "note": "In 5 of 5 cells, r²SCAN+rVV10 gives 0.36, 0.31, 0.51, 0.23 and 0.15.", "r²SCAN+rVV10": 0.31, "rev-vdW-DF2": 0.36, "r²SCAN": 0.32}, {"member": "HF", "note": "In 5 of 5 cells, r²SCAN+rVV10 gives 0.45, 0.34, 0.56, 0.22 and 0.25. Doubts: a lower path may have been missed.", "r²SCAN+rVV10": 0.34, "rev-vdW-DF2": 0.36, "PBE0-D3(BJ)": 0.36}, {"member": "H₂O", "note": "In 5 of 5 cells, r²SCAN+rVV10 gives 0.57, 0.42, 0.67, 0.39 and 0.37. Doubts: a cell's value may be too low.", "rev-vdW-DF2": 0.46, "r²SCAN": 0.44}, {"member": "NH₃", "note": "Doubts: a lower path may have been missed.", "rev-vdW-DF2": 0.77}, {"member": "N₂", "note": "In 5 of 5 cells, r²SCAN+rVV10 gives 0.97, 0.78, 1.20, 0.56 and 0.42.", "PBE0-D3(BJ)": 0.86}, {"member": "NO", "note": "In 5 of 5 cells, r²SCAN+rVV10 gives 0.65, 0.63, 0.93, 0.43 and 0.33. Doubts: a lower path may have been missed."}, {"member": "O₂", "note": "In 5 of 5 cells, r²SCAN+rVV10 gives 0.67, 0.59, 0.99, 0.36 and 0.27.", "r²SCAN": 0.62}, {"member": "HCl", "r²SCAN": 1.04}, {"member": "Cl₂", "note": "In 5 of 5 cells, r²SCAN+rVV10 gives 1.53, 1.39, 1.89, 1.32 and 0.92.", "r²SCAN+rVV10": 1.39, "rev-vdW-DF2": 1.48, "PBE0-D3(BJ)": 1.43, "r²SCAN": 1.43}]}]}